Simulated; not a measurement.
{"formula": "CuAg8", "space_group": "P-31m", "property": "optical response and colour of a metal", "method": {"name": "r²SCAN", "program": "dft", "known_error": "In our tests on 21 metals, its reflectance near 633 nm missed the measured one by 4 percentage points in the median, but by 19 to 28 in copper, TiN and AuAl₂, and in an earlier test by 38 in VN."}, "notes": ["The spectrum is that of independent particles, without local fields or spin–orbit coupling. The free electrons' damping isn't calculated, but taken as 0.1 eV. The transitions between bands are smeared by 0.1 eV, and their lifetimes, which would smooth peaks and dips, are left out.", "A reflectance is a flat surface's at normal incidence, and the colour is that of its mirror reflection in daylight. They and ε are means over polarisations. The film is free-standing and has that mean ε, and the sunlight is AM1.5G. The sphere is far smaller than the wavelength, and a value for a range is a mean over photon energy.", "r²SCAN puts the filled d bands of Ag too high, so any transitions from them begin too low, in a true metal by some tenths of an eV.", "The lowest plasmon is taken as the first energy at which ε₁ rises through zero with an ε₂ under 2, or under 5 if that zero is sharp."], "caution": "The crystal's structure or ground state is in some doubt; see the notes after the results.", "values": {"unscreened_plasma_energy_of_free_electrons_eV": 8.75, "least_unscreened_plasma_energy_over_polarisations_eV": 8.46, "polarisation_of_plasmon_and_onset": "none, as they are those of the mean ε", "lowest_plasmon_eV": null, "interband_onset_eV": null, "reflectance_percent": {"450 nm": 77, "550 nm": 91, "633 nm": 97, "650 nm": 97}, "permittivity_at_633_nm": {"ε1": -16, "ε2": 1.1}, "interband_ε2": {"0.5 eV": 6.6, "0.75 eV": 1.6, "1 eV": 0.59, "1.25 eV": 0.29, "1.5 eV": 0.17, "2 eV": 0.15, "3 eV": 1.5, "5 eV": 4.0}, "plasmonic_quality_−ε1/ε2_at_633_nm": 14, "colour_CIELAB": {"L*": 96, "a*": 1, "b*": 10, "C*": 10}, "sunlight_absorbed_by_an_opaque_piece_percent": 10, "daylight_through_a_10_nm_film_percent": 60, "width_of_hyperbolic_range_eV": 0.0, "absorption_of_a_small_sphere_in_water_um2_per_um3": {"400 to 700 nm": 50, "700 to 1350 nm": 0.37}, "mean_interband_ε2_from_800_to_2500_nm": 1.2}, "structure": {"cell": {"a": 4.971, "c": 7.016}, "sites": [["Cu", "1a", 0, 0, 0], ["Ag", "2c", "1/3", "2/3", 0], ["Ag", "6k", 0.329, 0, 0.3292]], "relaxed_in": "r²SCAN", "starting_structure": "a calculated one from the Open Quantum Materials Database"}, "ground_state": {"method": "r²SCAN", "program": "dft", "energy_above_hull_meV_per_atom": 46, "magnetic_order": "none"}, "notes_on_the_results": {"notes": ["The free electrons' plasma energy is 8.75 eV (8.9 across c and 8.5 along c). The mean ε₁ first rises through zero at 3.44 eV, but with an ε₂ of 2.9 that is too damped to count as a plasmon. With such a loss a zero counts only if its width is under a fifth of its energy, and this one's width is 1.07 eV. The mean ε has no plasmon up to 23 eV.", "Up to 8 eV, the mean ε₂ of the transitions between bands has a local peak of 5.9 at 4.0 eV. It is already over 1 at 0.3 eV, the lowest energy that is looked at, so no onset is given. But it falls under 1 higher up. Counting only energies below 5 eV, it stays there longest from 0.86 eV, and that stretch ends at 2.24 eV.", "Between 0.5 and 5 eV, a small sphere of it in water absorbs with its most prominent peak at 3.01 eV, where its cross-section for each volume is 177 μm² per μm³ and ε is −3.4 + 1.8i. The sphere's plasmon needs ε₁ near −3.5 and a small ε₂.", "The remaining notes are on the crystal's structure and ground state.", "Another structure of this formula, one from OQMD in space group I4/mmm, lies 15 meV per atom below the crystal."]}, "run_times": {"this_property": ["r²SCAN single point with independent-particle optics (9 atoms, 384 k-points, 133 bands, k·p interpolation between the k-points): 2.6 min on 4 vCPUs (Intel Xeon)."]}}